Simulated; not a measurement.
{"formula": "TiFeAl5", "space_group": "P4/mmm", "property": "magnetic ground state among collinear orders", "method": {"name": "r²SCAN", "program": "dft", "known_error": "On metals of V to Ni other than oxides and halides in our tests, it told rightly whether a magnet has a net moment or is an antiferromagnet in 82 of 96, made strong magnets' net moments 14% too large on average, and gave moments to 13 of 22 that have no magnetic order. Its competing phases and elements may have used any of our builds. Put on one zero, their energies agreed within 0.13 meV per atom in nine of ten, but about one magnetic run in fifty ended in another state."}, "notes": ["The moments are spins alone, and a site's is that within a sphere whose radius is about 0.4 of its atom's shortest bond.", "r²SCAN puts the magnetic metals Cr, Fe and Co too low in energy beside many of their compounds, so one that has been made can seem unstable, most of all where that element is among its competing phases.", "Plain r²SCAN's moments in the antiferromagnetic metals that we tested were about right where the measured ones are large, but 1 to 2 μB too high where those are about 2 μB or less. Plain r²SCAN also gives moments, small or large, to many metals that have no magnetic order."], "caution": "Some of these results are doubtful; see the notes after them.", "values": {"magnetic_order": "antiferromagnetic", "kind_of_order_is_decided_in_this_method": true, "net_moment_μB_per_formula_unit": 0.0, "site_moments_μB": {"Fe": [1.36, -1.36]}, "list_of_orders": [{"order": "the ground state's order (spins opposed in all of the Fe–Fe pairs at 4.04 Å and all at 6.52 Å)", "energy_meV_per_magnetic_atom": -52}, {"order": "spins opposed in all of the Fe–Fe pairs at 4.04 Å and half at 6.52 Å", "energy_meV_per_magnetic_atom": -49}, {"order": "spins opposed in all of the Fe–Fe pairs at 4.04 Å and none at 6.52 Å (1.0 μB on Fe)", "energy_meV_per_magnetic_atom": -43}, {"order": "spins opposed in half of the Fe–Fe pairs at 4.04 Å and none at 6.52 Å (0.8 μB on Fe)", "energy_meV_per_magnetic_atom": -12.5}, {"order": "parallel spins (0.8 μB on Fe)", "energy_meV_per_magnetic_atom": 0}]}, "structure": {"cell": {"a": 4.043, "c": 6.564}, "sites": [["Ti", "1a", 0, 0, 0], ["Fe", "1b", 0, 0, 0.5], ["Al", "1c", 0.5, 0.5, 0], ["Al", "4i", 0, 0.5, 0.2986]], "relaxed_in": "r²SCAN", "starting_structure": "a calculated one from the Alexandria database"}, "ground_state": {"method": "r²SCAN", "program": "dft", "energy_above_hull_meV_per_atom": 42}, "notes_on_the_results": {"notes": ["By their coarse meshes of k-points, the list's energies can be several meV off.", "Spins are opposed in all of the Fe–Fe pairs at 4.04 Å and in none at 5.72 Å. The spins form alternating (111) layers, 2.6 Å apart.", "This is the lowest state found from 13 collinear starts. The list's distances and energies, per Fe, are from rougher runs with fewer k-points, on the structure relaxed from parallel spins. With the two compared states relaxed and with the full k-points, this state lies 59 meV per Fe below parallel spins. The list leaves out further states, from +3.8 up."]}}